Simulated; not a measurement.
{"formula": "LaMgInSe3", "space_group": "Cmcm", "property": "band gap", "method": {"name": "HSE06, without phonons or spin–orbit coupling, but for the values that name the coupling", "program": "dft", "known_error": "In our tests on 150 semiconductors to which it gave 1 to 4 eV, HSE06 missed the measured gap by 0.3 eV on average, and was up to about 1 eV too narrow in ionic ones."}, "notes": ["Coordinates of k are in the reciprocal axes of the conventional cell."], "structure": {"cell": {"a": 4.379, "b": 13.815, "c": 11.713}, "sites": [["La", "4a", 0, 0, 0], ["Mg", "4c", 0, 0.4617, 0.25], ["In", "4c", 0, 0.751, 0.25], ["Se", "4c", 0, 0.0669, 0.25], ["Se", "8f", 0, 0.3632, 0.068]], "relaxed_in": "r²SCAN+rVV10", "starting_structure": "a calculated one from the Open Quantum Materials Database"}, "values": {"band_gap_eV": 2.2, "gap_type": "indirect", "valence_top_at": "Γ", "conduction_bottom_at": "zone-boundary point k = (0, 1, 0)", "least_direct_gap_eV": 2.27, "least_direct_gap_at": "zone-boundary point k = (0, 1, 0)", "band_gap_with_spin_orbit_eV": 2.18}, "ground_state": {"method": "r²SCAN+rVV10", "program": "dft", "energy_above_hull_meV_per_atom": 161, "band_gap_eV": 1.92, "magnetic_order": "none"}, "notes_on_the_results": {"notes": ["The gap with spin–orbit coupling is HSE06's, less the 0.02 eV that the coupling takes from the gap in r²SCAN on this structure."]}, "run_times": {"this_property": ["HSE06 single point with band energies (12 atoms, 24 k-points, bands at 5 k-points): 24 s on 16 vCPUs (AMD EPYC).", "r²SCAN single point, 2 runs (12 atoms): 12 s (24 k-points) and 24 s (108 k-points) on 4 vCPUs (AMD EPYC).", "r²SCAN single point with band energies (12 atoms, 24 k-points, bands at 57 k-points): 12 s on 16 vCPUs (AMD EPYC).", "r²SCAN single point with band energies, 2 runs (12 atoms, 24 k-points, bands at 8 k-points): 11 to 13 s each on 4 vCPUs (AMD EPYC).", "r²SCAN+SOC single point with band energies (12 atoms, 24 k-points, with a search for the band edges over many further k-points): 15 s on 16 vCPUs (AMD EPYC).", "Together these used 18 vCPU-minutes.", "Of these, the runs added for a study of the band edges with spin–orbit coupling (methods run: r²SCAN, r²SCAN+SOC) used 11 vCPU-minutes.", "A calculation may also rest on runs that weren't added for it."]}}